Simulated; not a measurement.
{"formula": "SrLaAuTeSe2", "space_group": "Cmcm", "property": "Mössbauer parameters", "of": {"nucleus": "197Au"}, "method": {"name": "r²SCAN+rVV10", "program": "dft", "known_error": "Those of linear gold(I) were 11 to 38% too small, and those of square-planar gold(III) up to 1.9 mm/s off, most of all where the measured one is near zero."}, "notes": ["Spin–orbit coupling is left out, which can move the gradients at and beside Au and Te. In our tests it moved some heavy elements' by next to nothing, and Bi's in Bi₂Se₃ by over half.", "The remaining notes are on the crystal's structure and ground state.", "The gap in r²SCAN+rVV10 is typically 20 to 30% too narrow, by our tests."], "values": {"sites": {"Au": {"isomer_shift_mm_per_s": null, "quadrupole_splitting_mm_per_s": 0.83, "Vzz_1e21_V_per_m2": 7.44, "asymmetry": 0.55, "Vzz_axis": "along a"}}}, "structure": {"cell": {"a": 4.269, "b": 14.288, "c": 11.54}, "sites": [["Sr", "4c", 0, 0.2205, 0.25], ["La", "4a", 0, 0, 0], ["Au", "4c", 0, 0.5254, 0.25], ["Te", "4c", 0, 0.8995, 0.25], ["Se", "8f", 0, 0.361, 0.5709]], "relaxed_in": "r²SCAN+rVV10", "starting_structure": "a calculated one from the Open Quantum Materials Database"}, "ground_state": {"method": "r²SCAN+rVV10", "program": "dft", "energy_above_hull_meV_per_atom": 104, "magnetic_order": "none"}, "notes_on_the_results": {"notes": ["The parameters are for atoms at rest. Velocities are for the γ ray of 77.3 keV. The splitting has the sign of eQVzz, for the ground level's tabulated quadrupole moment Q of +547 mb (Stone, IAEA, INDC(NDS)-0833, 2021).", "At Au the isomer shift comes out as −0.52 mm/s.", "By Löwdin's projections in the DFT code, Au's d orbitals hold 9.72 electrons, and dxy + dx²−y² − (dxz + dyz)/2 − dz² is −0.01, with z along the axis of Vzz. These counts move charge from anions to cations, so they compare only between sites with like neighbours, and to about 0.03 electron. A positive imbalance makes Vzz more positive, but uneven p orbitals, which aren't counted, often outweigh it.", "The isomer shift is against a source in Pt, from the density at the nucleus by a straight line that is fitted to the measured shifts of 12 sites. It misses those by nearly a fifth of their range, so the shift isn't given as a value."]}, "run_times": {"this_property": ["r²SCAN+rVV10 single point with electric field gradients (12 atoms, 108 k-points): 50 s on 4 vCPUs (Intel Xeon).", "r²SCAN+rVV10 single point (12 atoms, 108 k-points): 50 s on 4 vCPUs (AMD EPYC).", "Together these used 6.7 vCPU-minutes."]}}